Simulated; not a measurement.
{"material": "P6₃/mmc Ti₂AlC(0001) on P6₃/m Nb₃S₄(10-10)", "family": "joints between two conductors", "design": {"substrate": "Nb3S4", "film": "Ti2AlC", "fit": 1}, "method": "One abrupt interface between two stoichiometric slabs in vacuum, at 0 K, with the film strained to the substrate. Each crystal was relaxed beforehand in r²SCAN+rVV10 in VASP. The learned potential PET-MAD ranked its faces and endings, and with D3 chose the arrangement, and but for a ferromagnet set the film's thinning and inner displacements and each slab's far face, which DFT holds as they are. r²SCAN+rVV10 in our DFT code (PAW, 480 eV, dipole correction) relaxed up to 6 Å on each side of the interface, and the same atoms of each slab alone, for up to three pairs of endings. The values are those of the pair with the highest work of separation less what its two cuts cost in the potential.", "check_against_measurements": {"summary": "The works were compared with published values for 30 pairs. The 6 pairs of solid elements, whose values rest on estimated surface energies, were 0.27 J/m² off (root mean square), but the 24 of a metal on a carbide, nitride or boride, mostly measured as liquid drops and then raised by 28% (the median by which the solid metals' calculated surface energies exceed their liquids' measured surface tensions), were 1.3 J/m² too high on average, and their differences hardly beat predicting none (1.15 against 1.26 J/m²). The work functions of 41 faces, nearly all of elements, were 0.31 eV off, and 0.11 eV too low on average. Works between other compounds, and the distance, are unchecked. About a fifth of the library was added after this comparison: most of its magnets, ordered alloys and semimetals, every crystal of over 24 atoms, and those with Pr, Nd or a noble gas.", "properties": {"work of separation": {"bar": "missed, with an error in a change of 1.18 J/m², against a bar of 0.45 and 1.44 for predicting no change", "least_change_taken_as_resolved": "1.45 J/m²"}, "contact potential": {"bar": "missed, with an error in a change of 0.41 eV, against a bar of 0.30 and 0.82 for predicting no change", "least_change_taken_as_resolved": "0.45 eV"}}}, "known_limit": "Where a line on other endings gives only their values, their warnings weren't printed. Such an ending may have a field, charge in its bands, next to no gap or rearranged atoms, as about half of those in a test of junctions did.", "warnings": ["Nothing tests whether the two crystals would react, or whether this interface could be grown. Other faces, endings or oxygen contents can give very different values."], "substrate": {"formula": "Nb3S4", "space_group": "P6_3/m", "lattice_lengths_A": [9.586, 9.586, 3.385], "face": "(10-10)", "cells_in_the_ending": 1, "outer_planes_before_relaxing": "S, S₂ at 0.4 Å, Nb at 0.7 Å, Nb₂ at 1.8 Å", "bare_work_function_eV": 5.08}, "film": {"formula": "Ti2AlC", "space_group": "P6_3/mmc", "lattice_lengths_A": [3.052, 3.052, 13.682], "face": "(0001)", "cells_in_the_ending": 1, "outer_planes_before_relaxing": "Ti, C at 1.1 Å, Ti at 2.3 Å", "bare_work_function_eV": 4.81}, "fit": "12 cells of Ti₂AlC(0001) on 3 of Nb₃S₄(10-10), with [1-210] along [1-210], in 97.3 Å² and 180 atoms; the film is strained by +4.7% and −4.0% in the plane and +0.0% along its normal", "values": {"work_of_separation_J_per_m2": 3.17, "shortest_distance_across_A": 2.28, "contact_potential_eV": -0.27}, "standard_errors": {}, "definitions": {"work_of_separation_J_per_m2": "The energy to part the interface into two relaxed slabs, with the film still strained.", "shortest_distance_across_A": "The shortest distance between an atom of the substrate and one of the film.", "contact_potential_eV": "The film's work function less the substrate's, on the bare faces that join."}, "search": ["the learned potential PET-MAD, with D3's dispersion, relaxed 32 placings of 4 pairs of endings, and has a work of separation of 3.60 J/m² for this one", "Nb₃S₄ ends, before relaxing and in one cell of its face, in S, S₂ at 0.4 Å, Nb at 0.7 Å, Nb₂ at 1.8 Å", "Ti₂AlC ends, before relaxing and in one cell of its face, in Ti, C at 1.1 Å, Ti at 2.3 Å"], "other_endings": ["in the same DFT with Nb₃S₄ ending in Nb, S at 0.5 Å, S at 1.4 Å, Nb at 1.9 Å, which ranks 0.88 J/m² behind: contact potential +1.17 eV and work of separation 2.30 J/m²"], "bonding": "shortest distance across 2.28 Å (Ti–S, the film's atom first); contacts within 1.17 times their covalent radii and 0.7 Å of both atoms' shortest: Ti–S 21.6 per nm² at 2.28–2.84 Å, Ti–Nb 4.1 per nm² at 2.82–3.00 Å", "structure": {"cell_A": [[0.0, 9.586, 0.0], [-10.154, 0.0, 0.0], [0.0, 0.0, 43.2]], "symbols": "Nb S S Nb S S S Nb Nb Nb Nb S S S Nb S S Nb S S S Nb Nb Nb Nb S S S Nb S S Nb S S S Nb Nb Nb Nb S S S Nb S S Nb S S S Nb Nb Nb Nb S S S Nb S S Nb S S S Nb Nb Nb Nb S S S Nb S S Nb S S S Nb Nb Nb Nb S S S Al Ti C Ti Al Ti C Ti Al Ti C Ti Al Ti C Ti Al Ti C Ti Al Ti C Ti Al Ti C Ti Al Ti C Ti Al Ti C Ti Al Ti C Ti Al Ti C Ti Al Ti C Ti Al Ti C Ti Al Ti C Ti Al Ti C Ti Al Ti C Ti Al Ti C Ti Al Ti C Ti Al Ti C Ti Al Ti C Ti Al Ti C Ti Al Ti C Ti Al Ti C Ti Al Ti C Ti", "substrate_atoms": 84, "positions_from_the_learned_potential_A": [[-5.92, 5.41, 7.51], [-5.92, 3.07, 7.73], [-4.23, 6.63, 8.79], [-4.22, 4.14, 9.2], [-4.23, 1.96, 10.67], [-5.92, 4.81, 11.07], [-5.92, 8.52, 11.18], [-4.23, 6.75, 11.41], [-5.92, 1.28, 12.32], [-4.23, 3.54, 12.58], [-5.92, 7.66, 13.51], [-4.23, 5.89, 13.74], [-4.23, 9.59, 13.84], [-5.92, 2.86, 14.22], [-5.92, 0.68, 15.67], [-5.92, 7.82, 16.13], [-4.23, 1.76, 17.08], [-4.23, 8.91, 17.54], [-4.21, 6.72, 18.95], [-5.94, 0.02, 19.34], [-5.88, 3.72, 19.4], [-4.25, 1.89, 19.74], [-5.87, 6.03, 20.61], [-4.29, 8.39, 20.76], [-6.08, 2.95, 21.73], [-4.28, 1.24, 22.33], [-4.28, 4.76, 22.42], [-5.91, 7.68, 22.51], [-2.54, 5.41, 7.51], [-2.53, 3.07, 7.73], [-0.85, 6.63, 8.79], [-0.84, 4.14, 9.2], [-0.84, 1.96, 10.67], [-2.54, 4.81, 11.07], [-2.54, 8.52, 11.18], [-0.85, 6.75, 11.41], [-2.54, 1.28, 12.32], [-0.85, 3.54, 12.58], [-2.54, 7.66, 13.51], [-0.85, 5.89, 13.74], [-0.85, 9.59, 13.84], [-2.54, 2.86, 14.22], [-2.54, 0.68, 15.67], [-2.54, 7.82, 16.13], [-0.85, 1.76, 17.08], [-0.85, 8.91, 17.54], [-0.87, 6.71, 18.95], [-2.54, 0.01, 19.37], [-2.54, 3.66, 19.48], [-0.83, 1.9, 19.73], [-2.54, 5.98, 20.58], [-0.79, 8.4, 20.76], [-2.54, 2.96, 21.83], [-0.82, 1.22, 22.26], [-0.82, 4.77, 22.37], [-2.53, 7.69, 22.27], [-9.31, 5.41, 7.51], [-9.3, 3.07, 7.73], [-7.62, 6.63, 8.79], [-7.61, 4.14, 9.2], [-7.61, 1.96, 10.67], [-9.31, 4.81, 11.07], [-9.31, 8.52, 11.18], [-7.61, 6.75, 11.41], [-9.31, 1.28, 12.32], [-7.62, 3.54, 12.58], [-9.31, 7.66, 13.51], [-7.62, 5.89, 13.74], [-7.62, 9.59, 13.84], [-9.31, 2.86, 14.22], [-9.31, 0.68, 15.67], [-9.31, 7.82, 16.13], [-7.62, 1.76, 17.08], [-7.62, 8.91, 17.54], [-7.62, 6.67, 18.98], [-9.29, 0.03, 19.33], [-9.35, 3.73, 19.41], [-7.62, 1.96, 19.62], [-9.37, 6.03, 20.62], [-7.62, 8.33, 20.79], [-9.18, 2.94, 21.74], [-7.62, 1.06, 21.96], [-7.62, 4.89, 22.07], [-9.33, 7.7, 22.52], [-1.73, 9.35, 35.69], [-10.15, 9.35, 33.46], [-0.83, 1.36, 32.3], [-1.66, 9.35, 31.16], [-10.1, 9.35, 28.9], [-1.66, 9.36, 26.66], [-0.84, 1.34, 25.51], [-0.04, 9.33, 24.33], [-6.8, 9.35, 35.69], [-5.07, 9.35, 33.46], [-5.91, 1.36, 32.3], [-6.74, 9.35, 31.16], [-5.02, 9.35, 28.9], [-6.75, 9.37, 26.62], [-5.9, 1.37, 25.44], [-5.07, 9.34, 24.34], [-9.34, 7.75, 35.69], [-7.61, 7.75, 33.46], [-8.45, 9.35, 32.3], [-9.28, 7.75, 31.16], [-7.56, 7.75, 28.9], [-9.26, 7.75, 26.65], [-8.45, 9.37, 25.43], [-7.61, 7.77, 24.37], [-1.73, 6.15, 35.69], [-10.15, 6.15, 33.46], [-0.83, 7.75, 32.3], [-1.66, 6.15, 31.16], [-10.1, 6.16, 28.9], [-1.66, 6.14, 26.68], [-0.82, 7.75, 25.52], [-0.01, 6.15, 24.38], [-4.26, 7.75, 35.69], [-2.54, 7.75, 33.46], [-3.37, 9.35, 32.3], [-4.2, 7.75, 31.16], [-2.48, 7.75, 28.9], [-4.23, 7.76, 26.69], [-3.39, 9.37, 25.51], [-2.57, 7.75, 24.53], [-6.8, 6.15, 35.69], [-5.07, 6.15, 33.46], [-5.91, 7.75, 32.3], [-6.74, 6.15, 31.16], [-5.02, 6.16, 28.9], [-6.75, 6.14, 26.64], [-5.92, 7.76, 25.56], [-5.09, 6.15, 24.39], [-9.34, 4.56, 35.69], [-7.61, 4.55, 33.46], [-8.45, 6.15, 32.3], [-9.28, 4.55, 31.16], [-7.56, 4.56, 28.9], [-9.27, 4.56, 26.65], [-8.44, 6.14, 25.45], [-7.63, 4.46, 24.37], [-1.73, 2.96, 35.69], [-10.15, 2.96, 33.46], [-0.83, 4.56, 32.3], [-1.66, 2.96, 31.16], [-10.1, 2.96, 28.9], [-1.65, 2.95, 26.65], [-0.84, 4.57, 25.54], [-0.1, 2.96, 24.35], [-4.26, 4.56, 35.69], [-2.54, 4.55, 33.46], [-3.37, 6.15, 32.3], [-4.2, 4.55, 31.16], [-2.48, 4.56, 28.9], [-4.2, 4.53, 26.65], [-3.39, 6.14, 25.54], [-2.53, 4.58, 24.37], [-6.8, 2.96, 35.69], [-5.07, 2.96, 33.46], [-5.91, 4.56, 32.3], [-6.74, 2.96, 31.16], [-5.02, 2.96, 28.9], [-6.73, 2.94, 26.63], [-5.9, 4.54, 25.48], [-5.0, 2.96, 24.32], [-9.34, 1.36, 35.69], [-7.61, 1.36, 33.46], [-8.45, 2.96, 32.3], [-9.28, 1.36, 31.16], [-7.56, 1.36, 28.9], [-9.28, 1.35, 26.63], [-8.48, 2.95, 25.51], [-7.63, 1.45, 24.33], [-4.26, 1.36, 35.69], [-2.54, 1.36, 33.46], [-3.37, 2.96, 32.3], [-4.2, 1.36, 31.16], [-2.48, 1.36, 28.9], [-4.21, 1.37, 26.64], [-3.34, 2.96, 25.5], [-2.54, 1.36, 24.34]], "relaxed_positions_A": [[-5.92, 5.41, 7.51], [-5.92, 3.07, 7.73], [-4.23, 6.63, 8.79], [-4.22, 4.14, 9.2], [-4.23, 1.96, 10.67], [-5.92, 4.81, 11.07], [-5.92, 8.52, 11.18], [-4.23, 6.75, 11.41], [-5.92, 1.28, 12.32], [-4.23, 3.54, 12.58], [-5.92, 7.66, 13.51], [-4.23, 5.89, 13.74], [-4.23, 9.59, 13.84], [-5.92, 2.86, 14.22], [-5.92, 0.68, 15.67], [-5.92, 7.82, 16.13], [-4.23, 1.76, 17.08], [-4.23, 8.91, 17.54], [-4.22, 6.67, 18.94], [-5.93, -0.0, 19.34], [-5.9, 3.7, 19.44], [-4.22, 1.91, 19.76], [-5.89, 6.03, 20.62], [-4.27, 8.32, 20.73], [-6.11, 2.91, 21.77], [-4.27, 1.26, 22.34], [-4.29, 4.72, 22.46], [-5.88, 7.69, 22.53], [-2.54, 5.41, 7.51], [-2.53, 3.07, 7.73], [-0.85, 6.63, 8.79], [-0.84, 4.14, 9.2], [-0.84, 1.96, 10.67], [-2.54, 4.81, 11.07], [-2.54, 8.52, 11.18], [-0.85, 6.75, 11.41], [-2.54, 1.28, 12.32], [-0.85, 3.54, 12.58], [-2.54, 7.66, 13.51], [-0.85, 5.89, 13.74], [-0.85, 9.59, 13.84], [-2.54, 2.86, 14.22], [-2.54, 0.68, 15.67], [-2.54, 7.82, 16.13], [-0.85, 1.76, 17.08], [-0.85, 8.91, 17.54], [-0.86, 6.68, 18.94], [-2.54, -0.01, 19.36], [-2.54, 3.67, 19.53], [-0.86, 1.91, 19.74], [-2.53, 6.01, 20.58], [-0.81, 8.33, 20.74], [-2.51, 2.95, 21.87], [-0.8, 1.21, 22.28], [-0.79, 4.75, 22.41], [-2.54, 7.7, 22.28], [-9.31, 5.41, 7.51], [-9.3, 3.07, 7.73], [-7.62, 6.63, 8.79], [-7.61, 4.14, 9.2], [-7.61, 1.96, 10.67], [-9.31, 4.81, 11.07], [-9.31, 8.52, 11.18], [-7.61, 6.75, 11.41], [-9.31, 1.28, 12.32], [-7.62, 3.54, 12.58], [-9.31, 7.66, 13.51], [-7.62, 5.89, 13.74], [-7.62, 9.59, 13.84], [-9.31, 2.86, 14.22], [-9.31, 0.68, 15.67], [-9.31, 7.82, 16.13], [-7.62, 1.76, 17.08], [-7.62, 8.91, 17.54], [-7.62, 6.67, 18.97], [-9.3, -0.01, 19.34], [-9.34, 3.7, 19.44], [-7.62, 1.93, 19.64], [-9.35, 6.03, 20.62], [-7.62, 8.29, 20.8], [-9.15, 2.91, 21.77], [-7.62, 1.01, 21.98], [-7.62, 4.88, 22.1], [-9.34, 7.69, 22.53], [-1.67, 9.35, 35.71], [-10.1, 9.35, 33.48], [-0.78, 1.36, 32.32], [-1.61, 9.35, 31.18], [-10.04, 9.35, 28.93], [-1.66, 9.37, 26.68], [-0.85, 1.35, 25.52], [-0.04, 9.34, 24.33], [-6.75, 9.35, 35.71], [-5.02, 9.35, 33.48], [-5.85, 1.36, 32.32], [-6.69, 9.35, 31.18], [-4.97, 9.35, 28.93], [-6.76, 9.36, 26.62], [-5.91, 1.36, 25.47], [-5.05, 9.36, 24.35], [-9.29, 7.75, 35.71], [-7.56, 7.75, 33.48], [-8.39, 9.35, 32.32], [-9.22, 7.75, 31.18], [-7.51, 7.75, 28.93], [-9.28, 7.76, 26.66], [-8.46, 9.37, 25.41], [-7.61, 7.76, 24.36], [-1.67, 6.15, 35.71], [-10.1, 6.15, 33.48], [-0.78, 7.75, 32.32], [-1.61, 6.15, 31.18], [-10.04, 6.15, 28.93], [-1.67, 6.14, 26.7], [-0.82, 7.75, 25.53], [-0.01, 6.14, 24.39], [-4.21, 7.75, 35.71], [-2.48, 7.75, 33.48], [-3.31, 9.35, 32.32], [-4.15, 7.75, 31.18], [-2.43, 7.75, 28.93], [-4.25, 7.76, 26.7], [-3.39, 9.37, 25.52], [-2.57, 7.74, 24.56], [-6.75, 6.15, 35.71], [-5.02, 6.15, 33.48], [-5.85, 7.75, 32.32], [-6.69, 6.15, 31.18], [-4.97, 6.15, 28.93], [-6.76, 6.15, 26.65], [-5.93, 7.76, 25.55], [-5.08, 6.13, 24.41], [-9.29, 4.55, 35.71], [-7.56, 4.55, 33.48], [-8.39, 6.15, 32.32], [-9.22, 4.55, 31.18], [-7.51, 4.56, 28.93], [-9.28, 4.56, 26.67], [-8.45, 6.14, 25.45], [-7.63, 4.41, 24.39], [-1.67, 2.96, 35.71], [-10.1, 2.95, 33.48], [-0.78, 4.55, 32.32], [-1.61, 2.95, 31.18], [-10.04, 2.96, 28.93], [-1.66, 2.96, 26.69], [-0.84, 4.57, 25.57], [-0.08, 2.98, 24.39], [-4.21, 4.55, 35.71], [-2.48, 4.55, 33.48], [-3.31, 6.15, 32.32], [-4.15, 4.55, 31.18], [-2.43, 4.56, 28.93], [-4.21, 4.54, 26.69], [-3.4, 6.14, 25.55], [-2.53, 4.57, 24.39], [-6.75, 2.96, 35.71], [-5.02, 2.95, 33.48], [-5.85, 4.55, 32.32], [-6.69, 2.95, 31.18], [-4.97, 2.96, 28.93], [-6.73, 2.94, 26.68], [-5.91, 4.54, 25.5], [-5.01, 2.97, 24.37], [-9.29, 1.36, 35.71], [-7.56, 1.36, 33.48], [-8.39, 2.96, 32.32], [-9.22, 1.36, 31.18], [-7.51, 1.36, 28.93], [-9.29, 1.34, 26.65], [-8.49, 2.94, 25.56], [-7.62, 1.49, 24.35], [-4.21, 1.36, 35.71], [-2.48, 1.36, 33.48], [-3.31, 2.96, 32.32], [-4.15, 1.36, 31.18], [-2.43, 1.36, 28.93], [-4.22, 1.37, 26.67], [-3.35, 2.96, 25.55], [-2.54, 1.39, 24.37]], "largest_force_eV_per_A": 0.053}, "run_times": ["structure search with the learned potential PET-MAD and D3 (180 atoms): 183 s on 16 vCPUs (AMD EPYC).", "r²SCAN+rVV10 relaxation of a slab in our DFT code, 5 runs (84 to 180 atoms): 70 to 344 s each on 16 vCPUs (AMD EPYC, Intel Xeon).", "r²SCAN+rVV10 single point of a slab in our DFT code, 2 runs (180 atoms): 160 to 175 s each on 60 vCPUs (AMD EPYC).", "r²SCAN+rVV10 single point of a slab in our DFT code, 3 runs (84 to 96 atoms): 52 to 102 s each on 16 vCPUs (AMD EPYC)."]}